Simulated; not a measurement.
{"formula": "Cs2AsOF5", "space_group": "I4mm", "property": "refractive index and optical absorption", "method": {"name": "r²SCAN by independent particles, moved to HSE06's gap, without excitons, local fields, phonons or spin–orbit coupling", "program": "dft", "known_error": "In our tests on 54 crystals with direct gaps over 1.2 eV, it missed the refractive index measured below the gap by 3% on average, while Abbe numbers were about a quarter too high, and absorption near the edge was often only half the measured."}, "notes": ["The remaining notes are on the crystal's structure and ground state.", "The gap of a halide in r²SCAN is typically 25 to 35% too narrow, by our tests."], "structure": {"cell": {"a": 6.247, "c": 9.434}, "sites": [["Cs", "4b", 0, 0.5, 0], ["As", "2a", 0, 0, 0.2358], ["O", "2a", 0, 0, 0.0601], ["F", "2a", 0, 0, 0.4285], ["F", "8c", 0.2031, 0.2031, 0.2582]], "relaxed_in": "r²SCAN", "starting_structure": "a calculated one from the Alexandria database"}, "values": {"refractive_index_at_long_wavelengths": 1.48, "electronic_permittivity": 2.2, "refractive_index_at_589_nm": 1.49, "refractive_index_at_589_nm_by_polarisation": {"across c": 1.48, "along c": 1.5}, "birefringence_at_long_wavelengths": 0.019, "birefringence_at_589_nm": 0.02, "abbe_number": 75, "onset_of_direct_absorption_at_1_per_μm_eV": 5.56, "onset_above_band_gap_eV": 0.14, "onset_of_direct_absorption_at_10_per_μm_eV": 8.14, "direct_absorption_at_589_nm_per_μm": 0, "efficiency_of_an_ideal_solar_cell_0.5_μm_thick_by_direct_absorption_percent": 0.0}, "ground_state": {"method": "r²SCAN", "program": "dft", "energy_above_hull_meV_per_atom": 0, "magnetic_order": "none"}, "notes_on_the_results": {"notes": ["Every transition is moved up by 1.21 eV, which makes the least direct gap 5.48 eV, as in HSE06. The band gap in HSE06 is 5.42 eV, and without phonons nothing is absorbed between the two.", "The transition across r²SCAN's least direct gap, at Γ, is weak: its Kane energy 2|p|²/m is 0.43 eV, as a mean over polarisations (0.64 across c and 0.00 along c). That is summed over the 2 transitions within about 0.03 eV of the lowest. The first transition at that point whose mean Kane energy is 1 eV or more lies 2.08 eV higher.", "Some polarisation reaches 1 per μm at 5.52 eV, and each has done so by 7.56 eV. But they don't all reach it at once until 8.11 eV. By axis, it is first reached at 5.52 eV across c and 7.55 eV along c.", "Up to 12 eV, the mean ε₂, smoothed by 0.1 eV, has 7 peaks, of which the lowest in energy and the most prominent are 0.22 at 6.3 eV, 1.1 at 8.4 eV, 0.98 at 9.5 eV and 1.8 at 11.8 eV.", "The onsets share the error of HSE06's gap. In our tests on crystals other than halides to which it gave 4 to 6 eV, HSE06 missed 14 measured band gaps by 0.4 eV on average, nearly always too narrow, and 28 edges of absorption by as much, either way."]}, "run_times": {"this_property": ["HSE06 single point with band energies (9 atoms, 3×3×3 k-mesh, bands at 4 k-points): 14 s on 16 vCPUs (Intel Xeon).", "r²SCAN single point with independent-particle optics (9 atoms, 5×5×5 k-mesh, 73 bands, k·p interpolation between the k-points): 34 s on 4 vCPUs (Intel Xeon).", "r²SCAN single point with independent-particle optics (9 atoms, 5×5×5 k-mesh, 1 k-point for the optics, 20 empty bands): 12 s on 4 vCPUs (Intel Xeon).", "Together these used 6.8 vCPU-minutes."]}}